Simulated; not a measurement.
{"formula": "SrVO2(PO4)", "space_group": "P2_1/c", "property": "relaxed structure and formation energy", "method": {"name": "r²SCAN", "program": "dft", "known_error": "On oxides and halides in our tests, it missed measured formation enthalpies by 0.07 eV per atom and volumes by 1% on average. Its competing phases and elements may have used one too. Put on one zero, their energies agreed within 0.13 meV per atom in nine of ten, but about one magnetic run in fifty ended in another state."}, "notes": ["The hull is built from a list of measured and predicted phases of these elements, in the same method. Most of those were relaxed by a learned potential and then loosely by DFT, which in a few left the potential's cell as it was.", "In our tests the cohesive energies of 22 transition metals missed by 0.4 eV per atom on average, and a compound carries its elements' errors in proportion.", "A label such as O1 counts that element's sites, in the structure's order.", "Our list of phases has no other structure of this formula, so none was compared.", "In our tests on thirteen oxides of pentavalent V, the gap in r²SCAN was from 13% narrower than the measured one to 30% wider, and more often wider."], "values": {"formation_energy_eV_per_atom": -2.822, "energy_above_hull_meV_per_atom": 0, "cohesive_energy_eV_per_atom": 5.81, "band_gap_eV": 2.78, "gap_is_direct": false, "least_direct_gap_eV": 2.87, "density_g_per_cm3": 3.86, "volume_Å3_per_atom": 12.69, "magnetic_order": "none", "dimensions_of_bonding": 3, "is_polar": false, "nearest_neighbours_Å": {"P–O": 1.51, "V–O": 1.62, "Sr–O": 2.44}, "neighbours": {"Sr": "9 O at 2.44 to 3.24 Å [1 more O at 3.62 Å]", "V": "6 O (2 at 1.62 to 1.68 and 4 at 1.95 to 2.18 Å, the nearest two 107° apart) [VO₆ octahedron, uneven bonds, angles 77 to 107°]", "P": "4 O at 1.51 to 1.57 Å", "O1": "1 V at 1.62 Å and 2 Sr at 2.53 and 3.01 Å", "O2": "1 P at 1.51 Å and 2 Sr at 2.44 and 2.63 Å", "O3 and O5": "1 P at 1.56 to 1.57 Å, 1 V at 1.95 to 1.96 Å (P–O–V 126 to 129°) and 1 Sr at 2.68 to 2.72 Å", "O4": "2 V at 1.68 and 2.18 Å (97° apart) and 1 Sr at 2.53 Å", "O6": "1 P at 1.55 Å, 1 V at 2.16 Å (P–O–V 115°) and 2 Sr at 2.63 and 3.24 Å"}, "shortest_distances_of_other_pairs_Å": {"V–V": 2.9, "Sr–P": 3.31, "Sr–V": 3.73}, "lowest_mixture_of_other_formulas": [{"formula": "Sr2P2O7", "space_group": "Pnma", "share_of_atoms": 0.611, "formation_energy_eV_per_atom": -3.023, "structure_is_from": "the Materials Project"}, {"formula": "V2O5", "space_group": "P4/n", "share_of_atoms": 0.389, "formation_energy_eV_per_atom": -2.478, "structure_is_from": "our own calculations"}], "energy_above_that_mixture_meV_per_atom": -11}, "measured": ["Measured at an unlisted temperature: a = 5.430 Å, b = 9.846 Å, c = 8.517 Å and β = 90.60° (Kang et al., Acta Crystallographica C, 1992; COD 2000807). The relaxed volume is 0.4% larger. In the measured cell, the relaxed fractional coordinates put every atom within 0.09 Å of its measured place.", "Measured: volume 12.65 Å³/atom (diffraction)."], "structure": {"cell": {"a": 5.492, "b": 9.799, "c": 8.493, "beta": 91.08}, "sites": [["Sr", "4e", 0.1468, 0.1875, 0.425], ["V", "4e", 0.338, 0.59, 0.4116], ["P", "4e", 0.3362, 0.608, 0.7851], ["O", "4e", 0.0819, 0.6349, 0.3293], ["O", "4e", 0.1185, 0.5781, 0.8851], ["O", "4e", 0.257, 0.6617, 0.6182], ["O", "4e", 0.3106, 0.0735, 0.9672], ["O", "4e", 0.4739, 0.0311, 0.2702], ["O", "4e", 0.4924, 0.2169, 0.6411]], "relaxed_in": "r²SCAN", "before_relaxation": {"source": "a measured one from the Crystallography Open Database", "space_group": "P2_1/c", "cell": {"a": 5.43, "b": 9.846, "c": 8.517, "beta": 90.6}, "sites": [["Sr", "4e", 0.1604, 0.1844, 0.4231], ["V", "4e", 0.3352, 0.5886, 0.4107], ["P", "4e", 0.3326, 0.6118, 0.7834], ["O", "4e", 0.0763, 0.628, 0.3278], ["O", "4e", 0.112, 0.5841, 0.8842], ["O", "4e", 0.2549, 0.6646, 0.6173], ["O", "4e", 0.3051, 0.0735, 0.9694], ["O", "4e", 0.4721, 0.0264, 0.2713], ["O", "4e", 0.4942, 0.2211, 0.6451]]}}, "notes_on_the_results": {"notes": ["DFT reaches this structure both by itself and after a learned potential has taken the relaxation's first steps. No distortion of lower symmetry was looked for, except any that an order of spins or orbitals brings, so the crystal may be unstable against one.", "Through its 9 O, Sr shares edges with 3 Sr, 3 V and 1 P, and corners with 2 V and 4 P. Through its 6 O, V shares edges with 3 Sr and 1 V, and corners with 2 Sr and 3 P. Through its 4 O, P shares an edge with 1 Sr, and corners with 4 Sr and 3 V.", "The formation energy is relative to fcc Sr (ferromagnetic in r²SCAN, unlike the real metal; the moments lower that metal by about 8 meV per Sr atom), bcc V, black P (measured enthalpies usually start from red P or else from white P, which lies higher) and O₂ molecules.", "The V₂O₅ in the mixture lies 12 meV per atom below a measured form, which is in space group Pmmn (COD 2020756).", "The relaxed crystal is itself among the listed phases, one from the Materials Project, and the Materials Project or the COD lists a sample in its space group.", "No moments survive from a start with parallel spins.", "The band gap is indirect, from Γ to the zone-boundary point k = (0.5, 0, 0). The least direct gap lies at Γ. Here k is in the reciprocal axes of the conventional cell."]}, "run_times": {"relaxation_and_ground_state": ["The learned potential PET-OMat, first guess at the structure, which DFT may not use (36 atoms): 10 s on 4 vCPUs (AMD EPYC).", "r²SCAN single point, 3 runs (36 atoms): from 15 s (24 k-points, spin-polarised) to 18 s (90 k-points) on 16 vCPUs (AMD EPYC), summing to 50 s.", "r²SCAN relaxation, 2 runs (36 atoms): 12 s (12 k-points, 6 steps) and 16 s (24 k-points, 7 steps) on 16 vCPUs (AMD EPYC).", "r²SCAN single point with band energies, 3 runs (36 atoms, 24 k-points): from 10 s (bands at 20 k-points) to 21 s (bands at 75 k-points) on 16 vCPUs (AMD EPYC), summing to 41 s.", "Together these used 32 vCPU-minutes."]}}